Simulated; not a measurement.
{"formula": "PrNi2Sb2", "space_group": "I4/mmm", "property": "optical response and colour of a metal", "method": {"name": "r²SCAN", "program": "our DFT code", "known_error": "In our tests on 21 metals, its reflectance near 633 nm missed the measured one by 4 percentage points in the median, but by 19 to 28 in copper, TiN and AuAl₂, and in an earlier test by 38 in VN."}, "notes": ["The spectrum is that of independent particles, without local fields or spin–orbit coupling. The free electrons' damping isn't calculated, but taken as 0.1 eV. The transitions between bands are smeared by 0.1 eV, and their lifetimes, which would smooth peaks and dips, are left out.", "A reflectance is a flat surface's at normal incidence, and the colour is that of its mirror reflection in daylight. They and ε are means over polarisations. The film is free-standing and has that mean ε, and the sunlight is AM1.5G. The sphere is far smaller than the wavelength, and a value for a range is a mean over photon energy.", "The 4f electrons of Pr are held in the core, so every transition from or to them is missing.", "The lowest plasmon is taken as the first energy at which ε₁ rises through zero with an ε₂ under 2, or under 5 if that zero is sharp. The strongest peak of energy loss can lie far higher. Over 8 eV ε₁ often grazes zero, so the plasmon can be many eV wide, and another zero could have counted. Its energy hasn't been tested against measurement.", "The remaining notes are on the crystal's structure and ground state.", "A real form can lie above another if it is made at high pressure or temperature. DFT can also misrank two forms, as r²SCAN puts rutile above anatase, and hcp Co above bcc.", "Pr is calculated as trivalent, with its 4f electrons held in the core, so their moment and levels are left out. Its PAW file is pslibrary's, regenerated with an added f projector that was set by agreement with VASP.", "The ground state's values with spin–orbit coupling are our DFT code's without it, plus the changes that VASP finds in r²SCAN, since our DFT code can't add it with our PAW files that hold 4f electrons in the core."], "caution": "The crystal's structure or ground state is in some doubt; see the notes after the results.", "structure": {"cell": {"a": 4.362, "c": 10.641}, "sites": [["Pr", "2a", 0, 0, 0], ["Ni", "4d", 0, 0.5, 0.25], ["Sb", "4e", 0, 0, 0.3627]], "relaxed_in": "r²SCAN", "starting_structure": "a calculated one from the Materials Project"}, "values": {"unscreened_plasma_energy_of_free_electrons_eV": 4.4, "least_unscreened_plasma_energy_over_polarisations_eV": 4.19, "polarisation_of_plasmon_and_onset": "along c", "lowest_plasmon_eV": 15.33, "interband_onset_eV": null, "reflectance_percent": {"450 nm": 41, "550 nm": 48, "633 nm": 52, "650 nm": 52}, "permittivity_at_633_nm": {"ε1": -0.53, "ε2": 16}, "interband_ε2": {"0.5 eV": 27, "0.75 eV": 32, "1 eV": 27, "1.25 eV": 23, "1.5 eV": 19, "2 eV": 16, "3 eV": 11, "5 eV": 11}, "plasmonic_quality_−ε1/ε2_at_633_nm": 0.03, "colour_CIELAB": {"L*": 75, "a*": 2, "b*": 7, "C*": 7}, "sunlight_absorbed_by_an_opaque_piece_percent": 46, "daylight_through_a_10_nm_film_percent": 32, "width_of_hyperbolic_range_eV": 0.0, "absorption_of_a_small_sphere_in_water_um2_per_um3": {"400 to 700 nm": 19, "700 to 1350 nm": 6.1}, "mean_interband_ε2_from_800_to_2500_nm": 26}, "ground_state": {"method": "r²SCAN", "program": "our DFT code", "energy_above_hull_meV_per_atom": 40, "magnetic_order_without_4f_moments": "none"}, "notes_on_the_results": {"notes": ["The free electrons' plasma energy is 4.40 eV (4.2 across c and 4.8 along c). The plasmon is given for light polarised along c, where the crystal conducts best. That polarisation's ε₁ first rises through zero at 2.43 eV, but with an ε₂ of 7.8 that is too damped to count as a plasmon. The lowest zero that is sharp, or has little loss, is the plasmon at 15.33 eV.", "Up to 8 eV, the mean ε₂ of the transitions between bands has local peaks of 33 at 0.7 eV and 13 at 5.2 eV. For light polarised along c, the ε₂ of the transitions between bands is already over 1 at 0.3 eV, the lowest energy that is looked at, so no onset is given. A clear window, in which it stays under 1 just above the plasmon, is looked for only where the plasmon lies under 5 eV.", "At 633 nm, by axis, ε is 1.4 + 18i across c and −4.4 + 12i along c. Depending on the polarisation, it reflects 51% across c and 54% along c, a contrast of 4 points by the unrounded values.", "The absorption of a small sphere of it in water has no strong, clear peak between 0.5 and 5 eV. The sphere's plasmon needs ε₁ near −3.5 and a small ε₂.", "From 0.92 eV to 2.43 eV, ε₁ is negative for one polarisation and positive for another, and that is the widest of several such stretches. But to count as hyperbolic it has to be larger in size than ε₂ in both, and no such range is 0.05 eV wide. Within that stretch it comes nearest at 1.52 eV, where ε is 3.7 + 20i across c and −11 + 19i along c.", "The remaining notes are on the crystal's structure and ground state.", "The crystal lies 40 meV per atom above another structure of this formula, one from the Materials Project in space group P4/nmm."]}, "run_times": {"this_property": ["Our DFT code, r²SCAN single point with independent-particle optics (5 atoms, 576 k-points, 84 bands, k·p interpolation between the k-points): 58 s on 4 vCPUs (AMD EPYC)."]}}